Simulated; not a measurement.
{"formula": "Na4CoAuO5", "space_group": "Cmcm", "property": "band gap and magnetic moments under pressure", "method": {"name": "r²SCAN+U (U = 2.3 eV on Co), from cells of slightly less and more volume with the shape and atoms relaxed, at 0 K", "program": "dft", "known_error": "In our tests of r²SCAN on nine mostly stiff crystals without moments, the gap's dE/d ln V was on average 1.0 eV from the measured one and its dE/dP 7 meV per GPa, though a soft crystal's error per GPa can be many times that, and those tests say nothing of a magnet's slopes."}, "notes": ["The slopes leave out spin–orbit coupling, which can change them.", "The remaining notes are on the crystal's structure and ground state.", "In our tests on oxides, the gap in r²SCAN with a U missed measured ones by 0.5 eV on average, and was about as often too wide as too narrow.", "r²SCAN+U can choose the wrong magnetic order, or give one to a crystal that really has none."], "caution": "Some of these results are doubtful; see the notes after them.", "structure": {"cell": {"a": 9.44, "b": 5.772, "c": 10.445}, "sites": [["Na", "8e", 0.3298, 0, 0], ["Na", "8g", 0.1857, 0.1741, 0.25], ["Co", "4c", 0, 0.7287, 0.25], ["Au", "4a", 0, 0, 0], ["O", "4c", 0, 0.4256, 0.25], ["O", "16h", 0.1399, 0.1529, 0.6169]], "relaxed_in": "r²SCAN+U (U = 2.3 eV on Co)", "starting_structure": "a measured one from the Crystallography Open Database"}, "values": {"gap_slope_with_pressure_meV_per_GPa": 3.6, "gap_slope_with_log_volume_eV": -0.25, "least_direct_gap_slope_with_log_volume_eV": -0.76, "log_moment_slope_with_log_volume": 0.02, "hydrostatic_bulk_modulus_GPa": 69.9}, "ground_state": {"method": "r²SCAN+U", "program": "dft", "energy_above_hull_meV_per_atom": 12, "band_gap_eV": 2.51, "band_gap_with_spin_orbit_eV": 2.46, "magnetic_order": "antiferromagnetic"}, "notes_on_the_results": {"notes": ["With 2% less and more volume (steps of 0.02 in ln V), and the shape and atoms relaxed, in the same magnetic order, the pressure changes by +1.46 and −1.33 GPa, which is a bulk modulus of 69.9 GPa. Each 1% of volume changes a by 0.38%, b by 0.31% and c by 0.31%.", "The r²SCAN+U gap changes by +3 meV when squeezed and by −7 meV when stretched, so dE/d ln V is −0.25 eV and dE/dP is 3.6 meV per GPa. The two sides differ, so that slope is rough.", "The least direct gap changes by +14 meV when squeezed and by −16 meV when stretched, so its dE/d ln V is −0.76 eV and its dE/dP is 10.8 meV per GPa.", "The integral of the spin density's size, which is 0.37 μB per atom, changes by −0.04% when squeezed and by +0.04% when stretched, so d ln m/d ln V is 0.02.", "A slope of under 1 eV in the volume is within the method's error, so even its sign is unsure."]}, "run_times": {"this_property": ["r²SCAN+U relaxation in a fixed cell, 6 runs (22 atoms, 144 k-points, spin-polarised): from 32 s (1 step) to 63 s (5 steps) on 16 vCPUs (AMD EPYC), summing to 4.9 min.", "r²SCAN+U single point with band energies, 3 runs (22 atoms, 144 k-points, bands at 37 k-points, spin-polarised): 30 to 38 s each on 16 vCPUs (AMD EPYC), summing to 1.7 min.", "Together these used 1.8 vCPU-hours."]}}